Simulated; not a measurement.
{"formula": "Ag3SCl", "space_group": "P2_1", "property": "relaxed structure and formation energy", "method": {"name": "r²SCAN", "program": "dft", "known_error": "On compounds other than oxides and halides in our tests, it missed measured formation enthalpies by 0.06 eV per atom and volumes by 1.6% on average. Its competing phases and elements may have used any of our builds. Put on one zero, their energies agreed within 0.13 meV per atom in nine of ten, but about one magnetic run in fifty ended in another state."}, "notes": ["The hull is built from a list of measured and predicted phases of these elements, in the same method. Most of those were relaxed by a learned potential and then loosely by DFT, which in a few left the potential's cell as it was.", "In our tests the cohesive energies of 22 transition metals missed by 0.4 eV per atom on average, and a compound carries its elements' errors in proportion.", "A label such as Ag1 counts that element's sites, in the structure's order.", "The formation energy is relative to fcc Ag, orthorhombic S₈ and Cl₂ molecules.", "Our list of phases has no other structure of this formula, so none was compared.", "r²SCAN puts Cu's and Ag's filled d levels too high, so such a compound's gap is typically 0.6 to 1.1 eV too narrow, and can close."], "structure": {"cell": {"a": 4.382, "b": 4.826, "c": 10.259, "beta": 90.15}, "sites": [["Ag", "2a", 0.137, 0, 0.4487], ["Ag", "2a", 0.1808, 0.7009, 0.866], ["Ag", "2a", 0.3426, 0.1972, 0.7121], ["S", "2a", 0.3484, 0.6981, 0.6371], ["Cl", "2a", 0.1992, 0.6959, 0.1092]], "relaxed_in": "r²SCAN", "before_relaxation": {"source": "a calculated one from the Alexandria database", "space_group": "P2_1", "cell": {"a": 4.472, "b": 4.868, "c": 10.255, "beta": 90.62}, "sites": [["Ag", "2a", 0.1371, 0, 0.4464], ["Ag", "2a", 0.1789, 0.6966, 0.8645], ["Ag", "2a", 0.353, 0.1928, 0.713], ["S", "2a", 0.3487, 0.6934, 0.6356], ["Cl", "2a", 0.1926, 0.6874, 0.1091]]}}, "values": {"formation_energy_eV_per_atom": -0.323, "energy_above_hull_meV_per_atom": 15, "cohesive_energy_eV_per_atom": 2.9, "band_gap_eV": 0.72, "gap_is_direct": false, "least_direct_gap_eV": 0.98, "density_g_per_cm3": 5.99, "volume_Å3_per_atom": 21.7, "magnetic_order": "none", "dimensions_of_bonding": 3, "is_polar": true, "nearest_neighbours_Å": {"Ag–S": 2.46, "Ag–Cl": 2.5}, "neighbours": {"Ag1": "3 S (1 at 2.49, 1 at 2.59 and 1 at 2.60 Å) and 5 Ag at 2.89 to 3.17 Å", "Ag2": "1 S at 2.46 Å, 3 Cl (1 at 2.50, 1 at 2.92 and 1 at 2.96 Å) and 2 Ag at 2.96 and 2.98 Å [AgSCl₃, with angles of 86 to 161°]", "Ag3": "2 S at 2.53 and 2.54 Å, 2 Cl at 2.72 and 3.00 Å and 5 Ag at 2.96 to 3.17 Å", "S": "6 Ag at 2.46 to 2.60 Å", "Cl": "5 Ag at 2.50 to 3.00 Å"}, "lowest_mixture_of_other_formulas": [{"formula": "Ag5S2Cl", "space_group": "Pna2_1", "share_of_atoms": 0.8, "formation_energy_eV_per_atom": -0.263, "structure_is_by_analogy": true}, {"formula": "AgCl", "space_group": "Fm-3m", "share_of_atoms": 0.2, "formation_energy_eV_per_atom": -0.642, "structure_is_from": "the Materials Project"}], "energy_above_that_mixture_meV_per_atom": 15}, "notes_on_the_results": {"notes": ["DFT reaches this structure both by itself and after a learned potential has taken the relaxation's first steps. No distortion of lower symmetry was looked for, except any that an order of spins or orbitals brings, so the crystal may be unstable against one.", "Through its 3 S, Ag1 shares corners with 15 Ag (Ag–S–Ag 69 to 139°). Through its 1 S and 3 Cl, Ag2 shares edges with 4 Ag, and corners with 9 Ag (Ag–S/Cl–Ag 95 to 134°). Through its 2 S and 2 Cl, Ag3 shares edges with 2 Ag, and corners with 14 Ag (Ag–S/Cl–Ag 72 to 145°).", "No moments survive from a start with parallel spins.", "The band gap is indirect, from the zone-boundary point k = (0, 0.5, 0) to Γ. The least direct gap lies at Γ. Here k is in the reciprocal axes of the conventional cell."]}, "run_times": {"relaxation_and_ground_state": ["The learned potential PET-MAD, first guess at the structure, which DFT may not use (10 atoms): 11 s on 4 vCPUs (Intel Xeon).", "r²SCAN single point, 6 runs (10 atoms): from 21 s (40 k-points, spin-polarised) to 93 s (192 k-points) on 4 vCPUs (Intel Xeon), summing to 5.6 min.", "r²SCAN relaxation, 2 runs (10 atoms, 80 k-points, 6 steps): 9 to 14 s each on 16 vCPUs.", "r²SCAN relaxation (10 atoms, 40 k-points, 4 steps): 27 s on 4 vCPUs (Intel Xeon).", "r²SCAN single point with band energies (10 atoms, 120 k-points, bands at 176 k-points): 32 s on 16 vCPUs (Intel Xeon).", "r²SCAN single point with band energies (10 atoms, 120 k-points, bands at 20 k-points): 30 s on 4 vCPUs (Intel Xeon).", "Together these used 42 vCPU-minutes."]}}